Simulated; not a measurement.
{"formula": "CrSbF4", "space_group": "Pmn2_1", "property": "electronic permittivity and Born charges", "method": {"name": "HSE06 perturbation theory, with the ions held, on the structure from r²SCAN+U (U = 1 eV on Cr), in its magnetic order", "program": "dft", "known_error": "In our tests of HSE06 on 15 magnetic insulators, beside four in which it gave no value or didn't finish, the electronic permittivity was typically 6% from the measured one, and no crystal's mean error was much over 10%, except in two compounds of Eu, whose values were 20 and 51% too high."}, "notes": ["The indices and the reflectance, at normal incidence, hold well below the gap and above the vibrations, and the polarisability is by Clausius and Mossotti's relation. A single permittivity is a mean over directions, and the single index and the reflectance follow from the mean electronic permittivity. The principal indices are listed lowest first, and the birefringence is their spread.", "Tensors have x along a and y in the plane of a and b, and a Born tensor is that of the atom at its site's listed position, with a row for each direction of the field. An element's sites are numbered in the structure's order.", "The structure's stability wasn't tested in HSE06.", "The values leave out spin–orbit coupling.", "The remaining notes are on the crystal's structure and ground state.", "In our tests on five chlorides and bromides, the gap in r²SCAN with a U was up to 1.5 eV too narrow. We have tested no fluoride, whose gap may be several eV too narrow.", "r²SCAN+U can choose the wrong magnetic order, or give one to a crystal that really has none."], "caution": "Some of these results are doubtful; see the notes after them.", "structure": {"cell": {"a": 8.06, "b": 3.888, "c": 6.484}, "sites": [["Cr", "2a", 0, 0.0989, 0], ["Sb", "2a", 0, 0.8412, 0.4191], ["F", "2a", 0, 0.1263, 0.676], ["F", "2a", 0, 0.5987, 0.0011], ["F", "4b", 0.2397, 0.0957, 0.9862]], "relaxed_in": "r²SCAN+U (U = 1 eV on Cr)", "starting_structure": "a calculated one from the Alexandria database"}, "values": {"electronic_permittivity": 4.07, "refractive_index": 2.02, "principal_refractive_indices": [1.717, 2.074, 2.228], "birefringence": 0.511, "reflectance_below_the_gap": 0.114, "electronic_polarisability_Å3_per_formula_unit": 12.3, "electronic_permittivity_tensor": [[2.95, 0, 0], [0, 4.3, 0], [0, 0, 4.97]], "born_charges_e": [{"site": "Cr", "mean": 2.75, "tensor": [[3.23, 0, 0], [0, 2.43, 0.07], [0, 0.24, 2.59]]}, {"site": "Sb", "mean": 2.98, "tensor": [[3.84, 0, 0], [0, 1.82, 0.27], [0, 1.2, 3.27]]}, {"site": "F1", "mean": -1.74, "tensor": [[-0.54, 0, 0], [0, -0.98, -0.02], [0, -0.96, -3.69]]}, {"site": "F2", "mean": -1.2, "tensor": [[-0.54, 0, 0], [0, -2.27, -0.23], [0, -0.08, -0.78]]}, {"site": "F3", "mean": -1.4, "tensor": [[-3.0, -0.2, 0.51], [-0.27, -0.5, 0.03], [1.58, 0.16, -0.7]]}]}, "ground_state": {"method": "r²SCAN+U", "program": "dft", "energy_above_hull_meV_per_atom": 292, "magnetic_order": "antiferromagnetic"}, "notes_on_the_results": {"notes": ["Where the gap without exact exchange is narrow or closed, as it is here, HSE06's electronic permittivity can be far off.", "The remaining notes are on the crystal's structure and ground state.", "In a separate calculation of its elastic constants at 0 K, a strain lowered the structure's energy, so it came out mechanically unstable. These values are for it undistorted.", "Started from a learned potential's guess instead, DFT relaxes the crystal into another form, with space group Pnnm and 16.69 Å³ per atom, which is 6 meV per atom lower, and which the energy above the hull doesn't count."]}, "run_times": {"this_property": ["HSE06 single point (24 atoms, 3×3×3 k-mesh, spin-polarised): 2.0 min on 16 vCPUs (Intel Xeon).", "HSE06 DFPT permittivity and Born charges with their ground state (24 atoms, 3×3×3 k-mesh, further k-points of its own for the field's response, spin-polarised): 11 min on 32 vCPUs (Intel Xeon).", "Together these used 6.4 vCPU-hours."]}}